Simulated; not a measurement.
{"formula": "C11H10O3", "space_group": "P2_1", "property": "point defect", "of": {"defect": "F on O's site", "site": ["O", "2a", 0.1309, 0.4998, 0.0206]}, "method": {"name": "DD-RSH-CAM supercell at one k-point, with the atoms held where r²SCAN+rVV10 left them after a search in PBEsol, and corrected for its size", "program": "VASP 6.6.1, with our DFT code for the band gap and the permittivities, and pydefect 0.10.1 for the correction", "known_error": "Seventeen donors' levels were 0.19 eV from measured ones on average, but the six deeper than 0.1 eV were 0.4 off and the worst 1.7."}, "notes": ["Only the nearest neighbours are listed, so longer bonds may be left out.", "In our tests on nine oxides of Zn, Cd or main-group metals, DD-RSH-CAM's gap was always wider than the measured one, by 0.7 eV on average. So this gap may be too wide, and levels may lie nearer one edge or both than is given.", "The remaining notes are on the crystal's structure and ground state.", "In a crystal of molecules, the gap in r²SCAN+rVV10 was typically 35 to 45% narrower than by G₀W₀ in our tests."], "caution": "Some of these results are doubtful; see the notes after them.", "structure": {"cell": {"a": 7.107, "b": 6.103, "c": 10.294, "beta": 99.34}, "sites": [["C", "2a", 0.0067, 0.0001, 0.0682], ["C", "2a", 0.0017, 0.5, 0.7923], ["C", "2a", 0.058, 0.5159, 0.5076], ["C", "2a", 0.0956, 0.5032, 0.3801], ["C", "2a", 0.1714, 0.481, 0.75], ["C", "2a", 0.2097, 0.9963, 0.0342], ["C", "2a", 0.2024, 0.4715, 0.615], ["C", "2a", 0.2764, 0.4428, 0.3565], ["C", "2a", 0.3842, 0.4126, 0.5898], ["C", "2a", 0.3901, 0.9841, 0.8632], ["C", "2a", 0.4201, 0.3972, 0.4616], ["H", "2a", -0.0144, 0.5377, 0.297], ["H", "2a", 0.0834, 0.0607, 0.4752], ["H", "2a", 0.1325, 0.0081, 0.2744], ["H", "2a", 0.2981, 0.4667, 0.8247], ["H", "2a", 0.301, 0.4314, 0.2555], ["H", "2a", 0.3592, 0.9915, 0.7563], ["H", "2a", 0.4794, 0.1216, 0.9023], ["H", "2a", 0.4607, 0.8304, 0.8955], ["H", "2a", 0.4389, 0.8506, 0.5556], ["H", "2a", 0.4966, 0.3815, 0.6723], ["O", "2a", 0.1309, 0.4998, 0.0206], ["O", "2a", 0.2066, 0.9955, 0.9054], ["O", "2a", 0.3533, 0.9928, 0.116]], "relaxed_in": "r²SCAN+rVV10", "starting_structure": "a measured one from the Crystallography Open Database"}, "values": {"host_band_gap_eV": 3.9, "stable_charges": [1, 0, -1], "transition_levels": [{"charges": "+1/0", "above_valence_band_eV": 1.07, "below_conduction_band_eV": 2.83}, {"charges": "0/-1", "above_valence_band_eV": 3.71, "below_conduction_band_eV": 0.19}]}, "ground_state": {"method": "r²SCAN+rVV10", "program": "our DFT code", "energy_above_hull_meV_per_atom": 234, "magnetic_order": "none"}, "notes_on_the_results": {"notes": ["Charges from +1 to −1 were calculated, in a supercell of 96 atoms whose images lie 9.4 Å apart. There, at one mean-value k-point, away from Γ, VASP relaxed twelve defect structures with PBEsol, and then, with r²SCAN+rVV10, the best at each charge that the defect held. A relaxation stops, often at its first step in the second functional, once it is predicted to gain under 4 meV more in the first or 8 meV in the second, and that gain is counted. One that runs out of steps may have up to 50 meV left. The size correction (after Kumagai and Oba) uses a static permittivity of 3.2 to 5.3 by axis. Of three sites it is on the one that is lowest at a charge of +1, by 0.49 and 0.55 eV in PBEsol. Its other charges were started only there, and on another site its levels may differ.", "VASP then ran DD-RSH-CAM on three of the defect's structures and on the perfect cell, with the atoms held. Those are the states that were stable in r²SCAN or might become so, and the hybrid hasn't tested any other charge. The valence-band top is the perfect cell's highest level, moved by r²SCAN's step from its k-point to the true top, and the gap of 3.9 eV is DD-RSH-CAM's by our DFT code. DD-RSH-CAM's share of exact exchange falls from 100% at short range to 31% at long range, which is the inverse of the crystal's electronic permittivity, and is half way between at 0.4 Å.", "As the Fermi level rises through the gap, the defect's charge goes from +1 to 0, then −1. (+1/0) lies 1.07 eV above the valence-band top and 2.83 eV below the conduction-band bottom. (0/−1) lies 3.71 eV above the valence-band top and 0.19 eV below the conduction-band bottom.", "Counting from the valence-band top, the study from r²SCAN+rVV10's energies, in HSE06's gap of 2.6 eV, has (+1/0) at 0.50 eV. That puts (+1/0) 2.15 eV below HSE06's conduction-band bottom.", "At a charge of +1, it has 1 C at 1.34 Å, where O had 1 C at 1.23 Å. At a charge of 0, with one unpaired electron and 49% of the atoms' spin on three C, it has 1 C at 1.37 Å, where O had 1 C at 1.23 Å. At a charge of −1, it has 1 C at 1.39 Å, where O had 1 C at 1.23 Å, and lies 0.3 Å off the site.", "At a charge of +1, DD-RSH-CAM leaves a force of 1.8 eV/Å, net of any in the perfect cell, on an atom, so that state might gain up to some tenths of an eV by relaxing.", "The remaining notes are on the crystal's structure and ground state.", "Its volume ends 9% smaller and its cell's b ends 7% shorter than in the measured structure from which it began. The calculation leaves out thermal and zero-point expansion."]}, "run_times": {"this_property": ["Our DFT code, r²SCAN DFPT permittivity and Born charges with their ground state (48 atoms, 36 k-points, further k-points of its own for the field's response): 32 s on 16 vCPUs (Intel Xeon).", "Our DFT code, RPA@r²SCAN dielectric matrix at one q-point with its ground state (48 atoms, 2 k-points, 1,838 empty bands, 150 eV screening cutoff): 91 s on 16 vCPUs (Intel Xeon).", "Our DFT code, DD-RSH-CAM single point (48 atoms, 24 k-points): 4.0 min on 16 vCPUs (Intel Xeon).", "Our DFT code, DD-RSH-CAM's screened stand-in single point with band energies (48 atoms, 24 k-points, bands at 2 k-points): 4.3 min on 16 vCPUs (Intel Xeon).", "Our DFT code, r²SCAN single point, 2 runs (48 atoms): 10 s (24 k-points) and 17 s (90 k-points) on 16 vCPUs (Intel Xeon).", "Our DFT code, r²SCAN single point with band energies, 3 runs (48 atoms): from 15 s (48 k-points, bands at 4 k-points) to 19 s (24 k-points, bands at 76 k-points) on 16 vCPUs, summing to 52 s.", "Our DFT code, HSE06 single point with band energies (48 atoms, 24 k-points, bands at 2 k-points): 8.4 min on 16 vCPUs (Intel Xeon).", "Our DFT code, r²SCAN DFPT Γ-point phonons, permittivity and Born charges with their ground state (48 atoms, 36 k-points, further k-points of its own for the field's response): 3.9 min on 16 vCPUs (Intel Xeon).", "pydefect, finite-size charge corrections, 13 runs: 2 to 3 s each on 4 vCPUs (AMD EPYC), summing to 29 s.", "Its runs, timed or not, include those on the perfect crystal, and the semilocal search for the defect's structures."]}}